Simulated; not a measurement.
{"formula": "BaGe(PO4)2", "space_group": "C2/m", "property": "band gap under pressure", "method": {"name": "r²SCAN, from cells of slightly less and more volume with the shape and atoms relaxed, at 0 K", "program": "dft", "known_error": "In our tests of r²SCAN on nine mostly stiff crystals without moments, the gap's dE/d ln V was on average 1.0 eV from the measured one and its dE/dP 7 meV per GPa, though a soft crystal's error per GPa can be many times that."}, "notes": ["The remaining notes are on the crystal's structure and ground state.", "The gap in r²SCAN is typically 20 to 30% too narrow, by our tests."], "structure": {"cell": {"a": 7.977, "b": 5.092, "c": 7.735, "beta": 95.08}, "sites": [["Ba", "2a", 0, 0, 0], ["Ge", "2c", 0, 0, 0.5], ["P", "4i", 0.3695, 0, 0.696], ["O", "4i", 0.2292, 0, 0.5492], ["O", "4i", 0.3175, 0, 0.8795], ["O", "8j", 0.0188, 0.253, 0.3243]], "relaxed_in": "r²SCAN", "starting_structure": "a measured one from the Crystallography Open Database"}, "values": {"gap_slope_with_pressure_meV_per_GPa": 79.8, "gap_slope_with_log_volume_eV": -5.6, "least_direct_gap_slope_with_log_volume_eV": -5.98, "hydrostatic_bulk_modulus_GPa": 70.2}, "ground_state": {"method": "r²SCAN", "program": "dft", "energy_above_hull_meV_per_atom": 0, "band_gap_eV": 5.34, "magnetic_order": "none"}, "notes_on_the_results": {"notes": ["With 2% less and more volume (steps of 0.02 in ln V), and the shape and atoms relaxed, the pressure changes by +1.45 and −1.36 GPa, which is a bulk modulus of 70.2 GPa. Each 1% of volume changes a by 0.52%, b by 0.06% and c by 0.39%, and the angles too.", "The r²SCAN gap changes by +108 meV when squeezed and by −116 meV when stretched, so dE/d ln V is −5.60 eV and dE/dP is 79.8 meV per GPa.", "The least direct gap changes by +118 meV when squeezed and by −121 meV when stretched, so its dE/d ln V is −5.98 eV and its dE/dP is 85.1 meV per GPa."]}, "run_times": {"this_property": ["r²SCAN relaxation in a fixed cell, 7 runs (12 atoms, 256 k-points): from 10 s (3 steps) to 46 s (7 steps) on 16 vCPUs, summing to 3.1 min.", "r²SCAN single point with band energies, 3 runs (12 atoms, 64 k-points, bands at 42 k-points): 9 to 31 s each on 4 vCPUs, summing to 49 s.", "Together these used 53 vCPU-minutes."]}}